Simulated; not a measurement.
{"formula": "K2AtBr5", "space_group": "P-1", "property": "refractive index and optical absorption", "method": {"name": "r²SCAN+rVV10 by independent particles, moved to HSE06's gap, without excitons, local fields, phonons or spin–orbit coupling", "program": "dft", "known_error": "In our tests on 54 crystals with direct gaps over 1.2 eV, it missed the refractive index measured below the gap by 3% on average, while Abbe numbers were about a quarter too high, and absorption near the edge was often only half the measured."}, "notes": ["Local fields, which are strong in a molecule or a molecular ion, would lower the index most along its bonds, and can halve the birefringence. If p, d or f levels of At form a band edge, spin–orbit coupling mixes them, which can shrink the spread between polarisations.", "The onsets share the error of HSE06's gap. We have no test against measurement on compounds of Po or At, and in our tests on 56 of Tl, Pb or Bi, HSE06 without spin–orbit coupling missed the measured gap by 0.5 eV on average, and was usually too wide.", "Coordinates of k are in the reciprocal axes of the conventional cell.", "The remaining notes are on the crystal's structure and ground state.", "Nearly all the compounds of At from which the hull is built are copies of like elements' compounds, so a missing competing phase is likelier than usual.", "Spin–orbit coupling, left out unless a result names it, is strong in At. In our r²SCAN tests it raised four astatides' formation energies by 0.2 eV per At atom, lowered KAtF₄'s by as much, and narrowed the astatides' gaps by up to 0.9 eV.", "The gap of a halide in r²SCAN+rVV10 is typically 25 to 35% too narrow, by our tests.", "With spin–orbit coupling a gap in r²SCAN+rVV10 is usually too narrow, so it needn't be nearer the real one than the gap without."], "caution": "Some of these results are doubtful; see the notes after them.", "structure": {"cell": {"a": 6.144, "b": 6.3, "c": 8.887, "alpha": 110.25, "beta": 98.17, "gamma": 106.51}, "sites": [["K", "2i", 0.3671, 0.6461, 0.2648], ["At", "1a", 0, 0, 0], ["Br", "1g", 0, 0.5, 0.5], ["Br", "2i", 0.1485, 0.3144, 0.8487], ["Br", "2i", 0.4301, 0.7679, 0.6713]], "relaxed_in": "r²SCAN+rVV10", "starting_structure": "a guess, made by putting other elements into another crystal's structure, with its cell estimated from like compounds, by learned potentials and a fit to DFT's volumes"}, "values": {"refractive_index_at_long_wavelengths": 2.14, "electronic_permittivity": 4.56, "refractive_index_at_589_nm": 2.55, "refractive_index_at_589_nm_by_polarisation": {"at 49° from a": 1.66, "at 34° from c": 2.26, "at 41° from a": 3.41}, "birefringence_at_long_wavelengths": 0.931, "birefringence_at_589_nm": 1.748, "abbe_number": null, "onset_of_direct_absorption_at_1_per_μm_eV": 2.48, "onset_above_band_gap_eV": 0.01, "onset_of_direct_absorption_at_10_per_μm_eV": 2.48, "direct_absorption_at_589_nm_per_μm": 0, "efficiency_of_an_ideal_solar_cell_0.5_μm_thick_by_direct_absorption_percent": 12.8}, "ground_state": {"method": "r²SCAN+rVV10", "program": "dft", "energy_above_hull_meV_per_atom": 79, "magnetic_order": "none"}, "notes_on_the_results": {"notes": ["Every transition is moved up by 0.64 eV, which makes the least direct gap 2.48 eV, as in HSE06. That is also its band gap, to within 0.02 eV.", "The transition across r²SCAN+rVV10's least direct gap, at a point near k = (0.19, 0.03, 0.09), is allowed: its Kane energy 2|p|²/m is 2.21 eV, as a mean over polarisations.", "Some polarisation reaches 1 per μm at 2.48 eV, and at 3.99 eV all of them do, a spread of 1.51 eV. The first polarisation lies at 42° from a and the last at 49° from a, 89° apart.", "Up to 9 eV, the mean ε₂, smoothed by 0.1 eV, has peaks of 8.8 at 2.6 eV and 14 at 4.6 eV.", "The mean index rises by 1.4511 from 656 to 486 nm, for an Abbe number of 1.1, which doesn't count, since the crystal absorbs at or near those wavelengths.", "Sunlight (AM1.5G) offers 6.5 mA/cm² above the band gap of 2.47 eV, of which a film 500 nm thick on a mirror, with no reflection at its front, absorbs 6.4. With only the radiative loss of a perfect absorber with that gap, a film's efficiency would be 12.8%.", "Spin–orbit coupling, which is left out, narrows the least direct gap by 0.49 eV, and may move the onsets by as much. The absorption at 589 nm could then be much stronger. A solar cell's efficiency could be far from this one."]}, "run_times": {"this_property": ["HSE06 single point with band energies (8 atoms, 40 k-points, bands at 8 k-points): 12 s on 16 vCPUs (AMD EPYC).", "r²SCAN+rVV10 single point with independent-particle optics, 2 runs (8 atoms, 60 k-points): 50 s (1 k-point for the optics, 18 empty bands) and 9.2 min (51 empty bands, k·p interpolation between the k-points) on 4 vCPUs (Intel Xeon).", "Together these used 43 vCPU-minutes."]}}